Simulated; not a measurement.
{"formula": "Sr2CoRhIn4", "space_group": "Amm2", "property": "orbital make-up of the electronic states", "method": {"name": "r²SCAN, with Löwdin's projections of the states", "program": "our DFT code", "known_error": "In our tests on 61 crystals, our DFT code and VASP agreed within 0.05 eV on a centre and 1 point on a share nine times in ten, but another choice of orbitals often changes a share by 10 to 60% of itself, and typically moves a centre by 0.1 eV, or by 0.3 for an early metal's d and 0.7 for a metal's p."}, "notes": ["Our DFT code projects the states on free atoms' orbitals, made orthogonal by Löwdin's method, and our own script averages over energy, so counts and shares are approximate.", "A shell's centre is the mean energy of the middle 80% of its filled states, over all its element's atoms, and its marks are the means around their 10% and 90% points. Its count includes its share of the bonds, so a formally empty shell has one too.", "Energies are from the Fermi level, and states are counted down to −12 eV, or −17 for In 5s and In 5p. A shell may have gaps between its marks, so its centre is a mean and needn't be a level. Weight in a distant band can pull a mark far out, and the centre too.", "Densities of states are of both spins, and are converged to about 5%, except beside narrow peaks and in dips. Those at the Fermi level are averaged over about 0.1 eV, so beside a steep edge they take in its tail.", "The rest of the states lies in shells that aren't named, such as most elements' outer s, or in no orbital, as between the atoms. Most metals' empty p shells aren't projected on, so their neighbours' counts and shares take in part of that weight.", "The empty d shell of Sr is projected on for the shares, and not for the counts.", "The d shell of Sr is wide enough to take in part of the neighbours' states, so its weight at the Fermi level can be too high.", "These states are calculated without spin–orbit coupling, which would split In 5p.", "The remaining notes are on the crystal's structure and ground state.", "r²SCAN puts the magnetic metals Cr, Fe and Co too low in energy beside many of their compounds, so one that has been made can seem unstable, most of all where that element is among its competing phases.", "r²SCAN can give a metal moments that are too large, or that the real one lacks, and can choose the wrong order."], "structure": {"cell": {"a": 7.91, "b": 4.373, "c": 11.272}, "sites": [["Sr", "2a", 0, 0, 0], ["Sr", "2b", 0.5, 0, 0.113], ["Co", "2a", 0, 0, 0.2785], ["Rh", "2b", 0.5, 0, 0.8382], ["In", "4c", 0.1941, 0, 0.7157], ["In", "4c", 0.305, 0, 0.3968]], "relaxed_in": "r²SCAN", "starting_structure": "a calculated one from the Open Quantum Materials Database"}, "values": {"filled_shells": {"Co 3d": {"electrons_per_atom": 7.8, "centre_eV": -2.06, "lower_mark_eV": -3.3, "upper_mark_eV": -0.8}, "Rh 4d": {"electrons_per_atom": 8.6, "centre_eV": -1.94, "lower_mark_eV": -3.3, "upper_mark_eV": -0.9}, "In 5s": {"electrons_per_atom": 1.3, "centre_eV": -5.55, "lower_mark_eV": -7.8, "upper_mark_eV": -1.8}, "In 5p": {"electrons_per_atom": 2.4, "centre_eV": -2.43, "lower_mark_eV": -6.0, "upper_mark_eV": -0.4}}, "states_at_the_fermi_level_per_eV_per_atom": 0.5, "mean_states_per_eV_per_atom_in_ranges_from_the_fermi_level": {"−1.5 to 0 eV": 0.77, "−0.3 to 0 eV": 0.57, "0 to 0.3 eV": 0.49, "0 to 1.5 eV": 0.47}, "shares_at_the_fermi_level_percent": {"In 5p": 43, "Sr 4d": 17, "Co 3d": 16, "Rh 4d": 12, "In 5s": 5, "the rest": 7}, "states_at_the_fermi_level_per_eV_per_atom_of_its_element": {"Sr 4d": 0.35, "Co 3d": 0.64, "Rh 4d": 0.47, "In 5s": 0.052, "In 5p": 0.43}}, "ground_state": {"method": "r²SCAN", "program": "our DFT code", "energy_above_hull_meV_per_atom": 130, "magnetic_order": "ferromagnetic"}, "notes_on_the_results": {"notes": ["Within 1.5 eV of the Fermi level the density of states, per eV and atom and averaged over about 0.1 eV, is highest (1.19) at −1.30 eV. Within 1.5 eV of the Fermi level it is lowest (0.29) at +1.45 eV."]}, "run_times": {"this_property": ["Our DFT code, r²SCAN single point with density of states, 2 runs (8 atoms, 405 k-points, 2,304-point k-mesh for the density of states, spin-polarised): 1.7 to 2.7 min each on 16 vCPUs.", "Of these, the runs added for the analysis of the shells (methods run: r²SCAN) used 43 vCPU-minutes.", "Of these, the runs added for the analysis of the Fermi level (methods run: r²SCAN) used 27 vCPU-minutes.", "A calculation may also rest on runs that weren't added for it."]}}